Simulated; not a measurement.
{"formula": "Cs2NaCeCl6", "space_group": "Fm-3m", "property": "infrared spectrum", "method": {"name": "r²SCAN+U (U = 1 eV on Ce), from the harmonic vibrations at Γ and the Born charges, with those charges from Berry phases, and with the electronic permittivity in HSE06", "program": "dft", "known_error": "In our tests of r²SCAN on 200 measured infrared and Raman lines of 41 crystals, half of the frequencies were within 1.6% and nine in ten within 7%, soft ones worst, but no intensity was compared with a measurement; none of those tests was on a magnet."}, "notes": ["In our tests HSE06's electronic permittivity was 5% below the measured one in MnO, and 7 to 25% below PBEsol+U's in four oxides.", "By symmetry, the optical modes are A1g + Eg + 2T2g, seen in Raman spectra alone; 4T1u, seen in infrared spectra alone; and T1g + T2u, seen in neither.", "Only a few kinds of bond are examined in naming a mode's motion, so it may also stretch others.", "The lines are at their harmonic, transverse frequencies, and a negative one is imaginary. Stability away from Γ wasn't calculated. Intensities are areas, averaged over directions and for a mole of the formula as it's written. A relative one has the largest as 100, and is null where symmetry forbids the line. Only the main shares of the kinetic energy are given.", "The remaining notes are on the crystal's structure and ground state.", "In our tests on UO₂, CeO₂ and CeF₃, the gap in r²SCAN+U was about 1 to 3 eV too narrow (against the measured gaps in Chen and Kaltsoyannis, J. Phys. Chem. C 126, 11426, 2022; Lukens et al., Chemical Science, 2023; and Itoh et al., Journal of Luminescence, 2009).", "r²SCAN+U can choose the wrong magnetic order, or give one to a crystal that really has none."], "caution": "Some of these results are doubtful; see the notes after them.", "values": {"infrared_active_lines": 4, "strongest_line_cm-1": null, "as_calculated_for_the_unstable_structure": {"strongest_line_cm-1": 244, "its_intensity_km_per_mol": 890, "total_intensity_km_per_mol": 1381, "highest_polar_longitudinal_frequency_cm-1": 282, "lines": [{"frequency_cm-1": -25, "symmetry": "T1g", "relative_intensity": null, "raman_active": false, "kinetic_energy": "Cl 100%"}, {"frequency_cm-1": 36, "symmetry": "T2g", "relative_intensity": null, "raman_active": true, "kinetic_energy": "Cs 99%"}, {"frequency_cm-1": 41, "symmetry": "T1u", "relative_intensity": 19, "raman_active": false, "kinetic_energy": "Cs 58%, Cl 29%"}, {"frequency_cm-1": 62, "symmetry": "T2u", "relative_intensity": null, "raman_active": false, "kinetic_energy": "Cl 100%"}, {"frequency_cm-1": 91, "symmetry": "T1u", "relative_intensity": 32, "raman_active": false, "kinetic_energy": "Cl 62%, Ce 31%"}, {"frequency_cm-1": 106, "symmetry": "T2g", "relative_intensity": null, "raman_active": true, "kinetic_energy": "Cl 99%"}, {"frequency_cm-1": 178, "symmetry": "T1u", "relative_intensity": 4, "raman_active": false, "kinetic_energy": "Na 84%, Ce 16%", "motion": "stretches Na–Cl"}, {"frequency_cm-1": 218, "symmetry": "Eg", "relative_intensity": null, "raman_active": true, "kinetic_energy": "Cl 100%", "motion": "stretches Ce–Cl"}, {"frequency_cm-1": 244, "symmetry": "T1u", "relative_intensity": 100, "raman_active": false, "kinetic_energy": "Cl 76%, Ce 20%", "motion": "stretches Ce–Cl"}, {"frequency_cm-1": 278, "symmetry": "A1g", "relative_intensity": null, "raman_active": true, "kinetic_energy": "Cl 100%", "motion": "stretches Ce–Cl"}]}}, "structure": {"cell": {"a": 10.963}, "sites": [["Cs", "8c", 0.25, 0.25, 0.25], ["Na", "4a", 0, 0, 0], ["Ce", "4b", 0.5, 0.5, 0.5], ["Cl", "24e", 0.2497, 0, 0]], "relaxed_in": "r²SCAN+U (U = 1 eV on Ce)", "starting_structure": "a calculated one from the Materials Project"}, "ground_state": {"method": "r²SCAN+U", "program": "dft", "energy_above_hull_meV_per_atom": 0, "magnetic_order": "ferromagnetic", "kind_of_order_is_decided_in_this_method": false}, "notes_on_the_results": {"notes": ["No line or strength counts as a value, since the structure is unstable.", "The Born charges, as means over directions and each element's atoms, are 1.30 for Cs, 1.27 for Na, 3.46 for Ce and −1.22 for Cl. A line's dipole needn't follow from the mean Born charges, since their principal values run from −1.91 to −0.87 for Cl. A flat surface's strongest phonon polariton, at which the permittivity is −1, lies at 271 cm⁻¹.", "An imaginary frequency means that in r²SCAN+U the crystal would distort along that vibration. Moving the atoms along the vibration at 25i cm⁻¹ would lower the space group to I4/m, R-3 or C2/m, or further, depending on how its components are combined.", "The remaining notes are on the crystal's structure and ground state.", "The magnetic order is undecided, since the lowest states are too close to rank with confidence. The spins lie 7.8 Å or more apart and hardly couple, so they would be paramagnetic at all but the lowest temperatures."]}, "run_times": {"this_property": ["r²SCAN+U finite-difference Γ-point phonons with their ground state (10 atoms, 4×4×4 k-mesh, spin-polarised): 3.2 min on 16 vCPUs (AMD EPYC).", "r²SCAN+U single point with Berry-phase polarisation, 7 runs (10 atoms, 4×4×4 k-mesh, spin-polarised): 39 to 85 s each on 4 vCPUs (AMD EPYC), summing to 6.7 min.", "HSE06 single point (10 atoms, 16 k-points, spin-polarised): 36 s on 16 vCPUs (AMD EPYC).", "HSE06 DFPT permittivity and Born charges with their ground state (10 atoms, 16 k-points, spin-polarised): 1.7 min on 32 vCPUs (AMD EPYC).", "Together these used 2.3 vCPU-hours."]}}